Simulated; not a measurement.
{"formula": "Ag3Sc(AsO4)2", "space_group": "C2/m", "property": "Seebeck coefficient against doping and temperature", "of": {"carriers": "electrons"}, "method": {"name": "Boltzmann equation at a constant relaxation time, on HSE06's bands with spin–orbit coupling, as our own script fitted them to its levels and r²SCAN's", "program": "The DFT code and BoltzTraP2 26.3.1", "known_error": "In our only tests with gaps over 1 eV in r²SCAN, on three oxides and TiCoSb, whose gaps reach 2.2 eV, it fell short of all 14 measured coefficients, typically by a third."}, "notes": ["BoltzTraP2 interpolated the bands from 243 k-points that symmetry leaves distinct, and misses further points near the edges by about 1 meV.", "Each mass is that of one parabolic band with as many electrons and the same conductivity or Seebeck coefficient.", "The values without an axis are for grains of all orientations side by side. In so low a symmetry the axes are the conductivity's principal ones, which are found anew at each doping and temperature.", "While one sign of carrier conducts, the coefficient depends on how the relaxation time changes with energy, and not on its length. The second set of values has scattering in proportion to the density of states, which in doped crystals missed measurements by more, nearly always falling short, and sometimes had the wrong sign.", "The highest power factor is sought among the dopings of 10¹⁷ to 10²¹ per cm³ that give the coefficient the carriers' own sign, and leave the Fermi level within 0.5 eV of the gap.", "Doping only moves the Fermi level in the static crystal's bands, which is crude at 10²¹ per cm³. Phonon drag and polarons are left out, and whether the crystal can be so doped or so heated isn't calculated.", "The remaining notes are on the crystal's structure and ground state.", "r²SCAN puts Cu's and Ag's filled d levels too high, so such a compound's gap is typically 0.8 to 1.5 eV too narrow, and can close."], "caution": "Some of these results are doubtful; see the notes after them.", "values": {"net_doping_per_cm3": [1e+18, 1e+19, 1e+20, 1e+21], "seebeck_coefficient_microvolt_per_K": {"300 K": [-374, -187, -56, null], "600 K": [-465, -270, -104, null], "900 K": [-518, -322, -144, null]}, "seebeck_coefficient_with_scattering_by_density_of_states_microvolt_per_K": {"300 K": [-325, -145, -34, null], "600 K": [-415, -223, -69, null], "900 K": [-467, -272, -101, null]}, "seebeck_coefficient_by_axis_microvolt_per_K": {"best conducting": {"300 K": [-375, -187, -56, null], "600 K": [-465, -271, -105, null], "900 K": [-519, -323, -144, null]}, "second": {"300 K": [-374, -186, -55, null], "600 K": [-464, -269, -104, null], "900 K": [-518, -321, -143, null]}, "third": {"300 K": [-374, -186, -55, null], "600 K": [-464, -270, -104, null], "900 K": [-518, -322, -144, null]}}, "conductivity_over_relaxation_time_1e18_per_ohm_m_s": {"300 K": [0.07, 0.7, 6.6, null], "600 K": [0.068, 0.68, 6.5, null], "900 K": [0.066, 0.66, 6.3, null]}, "conductivity_over_relaxation_time_by_axis_1e18_per_ohm_m_s": {"best conducting": {"300 K": [0.079, 0.79, 7.5, null], "600 K": [0.077, 0.77, 7.4, null], "900 K": [0.075, 0.75, 7.2, null]}, "second": {"300 K": [0.073, 0.73, 6.8, null], "600 K": [0.071, 0.7, 6.7, null], "900 K": [0.068, 0.68, 6.5, null]}, "third": {"300 K": [0.058, 0.58, 5.4, null], "600 K": [0.057, 0.56, 5.3, null], "900 K": [0.055, 0.54, 5.2, null]}}, "fermi_level_above_the_conduction_band_bottom_eV": {"300 K": [-0.05, 0.03, 0.19, null], "600 K": [-0.15, -0.02, 0.18, null], "900 K": [-0.27, -0.09, 0.15, null]}, "conductivity_mass_in_electron_masses": {"300 K": [0.4, 0.4, 0.43, null], "600 K": [0.41, 0.42, 0.44, null], "900 K": [0.43, 0.43, 0.45, null]}, "seebeck_mass_in_electron_masses": {"300 K": [0.39, 0.4, 0.4, null], "600 K": [0.4, 0.4, 0.41, null], "900 K": [0.4, 0.41, 0.41, null]}, "highest_power_factor_over_relaxation_time_1e10_W_per_m_K2_s": {"300 K": 2.6, "600 K": 7.2, "900 K": 13}, "doping_at_that_power_factor_per_cm3": {"300 K": 2e+19, "600 K": 6e+19, "900 K": 1e+20}, "seebeck_coefficient_at_that_power_factor_microvolt_per_K": {"300 K": -130, "600 K": -134, "900 K": -134}, "gap_of_these_bands_eV": 2.61}, "structure": {"cell": {"a": 9.068, "b": 5.736, "c": 7.207, "beta": 94.28}, "sites": [["Ag", "2a", 0, 0, 0], ["Ag", "4i", 0.3265, 0, 0.8006], ["Sc", "2c", 0, 0, 0.5], ["As", "4i", 0.3407, 0, 0.2904], ["O", "4i", 0.2281, 0, 0.4659], ["O", "4i", 0.2403, 0, 0.0852], ["O", "8j", 0.0442, 0.2647, 0.7003]], "relaxed_in": "r²SCAN", "starting_structure": "a calculated one, made by putting other elements into a structure from the Materials Project or the Crystallography Open Database and relaxing it with the learned potential PET-OMat"}, "ground_state": {"method": "r²SCAN", "program": "dft", "energy_above_hull_meV_per_atom": 17, "magnetic_order": "none"}, "notes_on_the_results": {"notes": ["The bands are r²SCAN's, corrected by a fit to HSE06's own levels at 38 k-points. Near the edges the fit misses a point that is left out of it by about 2 meV, on average.", "The bands have a gap of 2.61 eV, against a gap of 1.41 eV in r²SCAN with spin–orbit coupling.", "Within 0.3 eV of their bottom, the conduction bands have minima at Γ (one valley).", "A null Seebeck coefficient at one doping is where the Fermi level would lie over 0.5 eV beyond the gap, which wasn't calculated."]}, "run_times": {"this_property": ["r²SCAN+SOC single point with band energies, 7 runs (14 atoms, 48 k-points): from 7 s (bands at 8 k-points) to 28 s (bands at 84 k-points) on 16 vCPUs, summing to 1.9 min.", "Gaussian-process model of a hybrid's correction to the bands, 3 runs: 1 to 2 s each on 4 vCPUs, summing to 5 s.", "HSE06+SOC single point with band energies, 2 runs (14 atoms, 18 k-points, light settings): 51 s (bands at 12 k-points) and 2.8 min (bands at 18 k-points) on 16 vCPUs.", "BoltzTraP2, band interpolation and Boltzmann transport (14 atoms, 8 bands, 243 irreducible k-points): 6 s on 4 vCPUs (AMD EPYC).", "BoltzTraP2, band interpolation and search for valleys (14 atoms, 8 bands, 243 irreducible k-points): 3 s on 4 vCPUs (AMD EPYC).", "Together these used 90 vCPU-minutes."]}}